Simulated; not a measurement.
{"formula": "Mg2GeSe4", "space_group": "Pnma", "property": "dielectric response", "method": {"name": "r²SCAN perturbation theory, at 0 K", "program": "dft", "known_error": "In our tests against measurements, in r²SCAN, electronic permittivities of main-group and closed-shell compounds were typically 4% too high (65 crystals), and static ones under 20 were 4% off (85, mostly measured at room temperature)."}, "notes": ["The indices and the reflectance, at normal incidence, hold well below the gap and above the vibrations, and the polarisability is by Clausius and Mossotti's relation. A single permittivity is a mean over directions, and the single index and the reflectance follow from the mean electronic permittivity. The principal indices are listed lowest first, and the birefringence is their spread.", "Tensors have x along a and y in the plane of a and b, and a Born tensor is that of the atom at its site's listed position, with a row for each direction of the field. An element's sites are numbered in the structure's order.", "The listed frequencies are harmonic, at Γ and transverse, with each degenerate set given once. Stability away from Γ wasn't calculated.", "The remaining notes are on the crystal's structure and ground state.", "The gap in r²SCAN is typically 20 to 30% too narrow, by our tests."], "caution": "Some of these results are doubtful; see the notes after them.", "structure": {"cell": {"a": 13.503, "b": 7.856, "c": 6.341}, "sites": [["Mg", "4a", 0, 0, 0], ["Mg", "4c", 0.2312, 0.25, 0.4968], ["Ge", "4c", 0.4116, 0.25, 0.9108], ["Se", "4c", 0.0709, 0.25, 0.748], ["Se", "4c", 0.4073, 0.25, 0.2787], ["Se", "8d", 0.168, 0.5157, 0.2458]], "relaxed_in": "r²SCAN", "starting_structure": "a calculated one from the Materials Project"}, "values": {"static_permittivity": 10.6, "electronic_permittivity": 5.98, "ionic_permittivity": 4.59, "refractive_index": 2.45, "principal_refractive_indices": [2.372, 2.389, 2.572], "birefringence": 0.2, "reflectance_below_the_gap": 0.176, "electronic_polarisability_Å3_per_formula_unit": 25.1, "static_permittivity_tensor": [[9.79, 0, 0], [0, 10.4, 0], [0, 0, 11.5]], "electronic_permittivity_tensor": [[5.71, 0, 0], [0, 5.63, 0], [0, 0, 6.62]], "born_charges_e": [{"site": "Mg1", "mean": 2.25, "tensor": [[1.82, -0.67, 0.21], [-0.48, 2.31, -0.3], [-0.21, 0.21, 2.63]]}, {"site": "Mg2", "mean": 2.56, "tensor": [[2.87, 0, 0.1], [0, 2.47, 0], [-0.16, 0, 2.35]]}, {"site": "Ge", "mean": 2.5, "tensor": [[2.08, 0, -0.05], [0, 2.28, 0], [0.04, 0, 3.15]]}, {"site": "Se1", "mean": -1.78, "tensor": [[-2.19, 0, 0.01], [0, -1.32, 0], [0.21, 0, -1.83]]}, {"site": "Se2", "mean": -1.81, "tensor": [[-1.46, 0, -0.06], [0, -1.36, 0], [-0.08, 0, -2.61]]}, {"site": "Se3", "mean": -1.86, "tensor": [[-1.56, 0.2, -0.03], [0.34, -2.19, 0.06], [-0.06, 0.18, -1.84]]}], "infrared_active_frequencies_cm-1": [49, 66, 79, 86, 89, 100, 103, 107, 114, 119, 120, 133, 150, 154, 183, 189, 195, 196, 204, 206, 209, 213, 225, 227, 230, 242, 250, 253, 269, 277, 296, 300, 301, 314, 319], "permittivity_that_each_adds": [0.02, 0.08, 0.01, 0.03, 0.0, 0.14, 0.0, 0.01, 0.03, 0.01, 0.0, 0.01, 0.0, 0.06, 0.42, 0.08, 0.14, 0.41, 0.01, 0.14, 0.25, 0.01, 0.12, 0.14, 0.73, 0.72, 0.69, 0.03, 0.08, 0.09, 0.03, 0.07, 0.04, 0.0, 0.0], "other_optical_frequencies_cm-1": [42, 57, 64, 66, 73, 74, 76, 82, 87, 89, 94, 105, 107, 108, 110, 110, 112, 118, 119, 125, 129, 131, 133, 146, 151, 160, 179, 184, 186, 192, 202, 204, 207, 213, 214, 219, 230, 249, 263, 265, 269, 275, 276, 292, 296, 301], "highest_polar_longitudinal_frequency_cm-1": 320}, "ground_state": {"method": "r²SCAN", "program": "dft", "energy_above_hull_meV_per_atom": 0, "magnetic_order": "none"}, "notes_on_the_results": {"notes": ["The k-mesh may be coarse for the vibrations. It wasn't refined further, since a small error in their forces would change the static permittivity by under 4%.", "Of the 4.59 that the ions add to the mean permittivity, 0.73 comes from the vibration at 230 cm⁻¹ (kinetic energy 72% Mg and 21% Se), 0.72 from that at 242 cm⁻¹ (61% Mg and 34% Se) and 0.69 from that at 250 cm⁻¹ (77% Mg and 16% Se). The lowest vibration that adds 0.1 or more is at 100 cm⁻¹ (61% Se, 29% Mg and 10% Ge), and adds 0.14. The polar vibrations' mean frequency, weighted by what each adds and taken over inverse squares, is 200 cm⁻¹. That leaves out those under 79 cm⁻¹, which together add only 0.09.", "The lowest optical vibration's kinetic energy is 75% Se and 15% Ge, and the highest one's 55% Ge, 26% Mg and 18% Se.", "The structure's symmetry forbids piezoelectricity.", "The remaining notes are on the crystal's structure and ground state.", "Learned potentials relaxed some other structures of this formula and put them higher, and DFT didn't calculate them, so one may still be lower."]}, "run_times": {"this_property": ["r²SCAN DFPT Γ-point phonons, permittivity and Born charges with their ground state (28 atoms, 24 k-points, further k-points of its own for the field's response): 5.5 min on 16 vCPUs (AMD EPYC)."]}}